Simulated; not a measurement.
{"material": "CoGa₃ on AlSb(110)", "family": "metallic compounds on III–V and II–VI semiconductors", "design": {"semiconductor": "AlSb", "face": "(110)", "contact": "CoGa3"}, "name": "CoGa₃ on AlSb(110)", "semiconductor": "AlSb", "semiconductor_face": "(110)", "contact": "CoGa3", "contact_structure": "relaxed from COD 1536084", "contact_space_group": "P4_2/mnm", "spin": "none, so any magnetic order is left out", "terminating_element": null, "segregated_element": null, "method": "Periodic cells of alternating semiconductor and contact, each with two interfaces and its own orientation of the contact, which takes the strain. The learned potential PET-MAD chose each cell's endings and arrangement. Our DFT code then relaxed all but the semiconductor's middle in r²SCAN (PAW, 480 eV). A barrier joins r²SCAN's Fermi level to the bulk's HSE06 band edges through the electrostatic potential in that middle, with spin–orbit coupling in the valence edge. It and the interface energy are means of the cell's two interfaces. The interface energy is against the bulk semiconductor and the strained contact, whose strain energy is the learned potential's, at the chemical potentials given, which are in the middle of any range that is left free, and against the pure element for any added atoms. That with no reservoir has each cell at the potentials that favour it least, of those that the two crystals allow. A relaxation has settled once its forces are under 0.12 eV/Å and the next step promises under 0.03 eV, or once they are under 0.35 eV/Å and two steps have gained under 0.03 eV.", "check_against_measurements": {"summary": "This method failed its comparison with measurements on such contacts. Against 47 published barriers of cleanly laid contacts on III–V crystals, nearly all pure metals and two on an antimony-covered face, it was 0.30 eV off (root mean square), and 0.19 eV too low on average. The difference between two contacts on one crystal was 0.22 eV off, which is worse than the 0.17 eV of predicting none, though the difference between two semiconductors under one metal did beat that. These compounds, the ordered alloys and interface energies are unchecked. So these values are this method's, and aren't known to be a real contact's.", "properties": {}}, "notes": ["every interface is clean and at 0 K; the search lets the outer 3 to 4 Å of each crystal mix, which for a reactive metal can take up most or all of the contact, as that may be only 11 Å thick", "the search is short and can miss the lowest arrangement, and the barriers have no image lowering or band bending", "the k-mesh is shifted to leave out the zone's centre, so states at a band's very edge aren't sampled; a negative barrier means that the Fermi level lies in the band, and its size is rough", "VASP supplied the band edges' small steps from the k-mesh to the true extrema, and the spin–orbit shift"], "electron_barrier_eV": 0.96, "hole_barrier_eV": 0.61, "hse06_band_gap_eV": 1.57, "interface_energy_J_per_m2": 0.79, "interface_energy_with_no_reservoir_J_per_m2": 0.89, "values_are": "means over the cells", "cells_without_a_result": 0, "barrier_standard_error_eV": 0.07, "barrier_standard_error_is": "from the 0.14 eV by which such a contact's cells usually scatter", "chemical_potentials_against_the_elements_eV": {"Al": -0.27, "Sb": -0.27, "Co": -0.39, "Ga": -0.13}, "cells": [{"contact_face": "(101)", "contact_strains_percent": [0.0, -1.8], "area_angstrom2": 54.0, "formula": "Al28Co12Ga32Sb27", "electron_barrier_eV": 1.07, "hole_barrier_eV": 0.5, "interface_energy_J_per_m2": 0.63, "rough_electron_barriers_at_the_semiconductors_upper_and_lower_faces_from_the_field_in_its_middle_eV": [0.88, 1.25], "k_mesh": [4, 4, 1], "largest_force_eV_per_angstrom": 0.098, "relaxation_settled": true, "thickest_mixed_layer_angstrom": 1.0, "contact_atoms": 44, "contact_atoms_over_3.6_angstrom_from_the_semiconductors": 23, "structure_from_the_learned_potential": {"lattice_angstrom": [[0.0, 6.18, 0.0], [-8.74, 0.0, 0.0], [0.868, 2.739, 42.026]], "species": ["Ga", "Ga", "Ga", "Ga", "Co", "Co", "Ga", "Ga", "Ga", "Ga", "Ga", "Co", "Ga", "Co", "Al", "Al", "Sb", "Al", "Sb", "Sb", "Al", "Sb", "Al", "Al", "Sb", "Al", "Sb", "Sb", "Al", "Al", "Al", "Sb", "Sb", "Al", "Al", "Sb", "Sb", "Al", "Al", "Sb", "Sb", "Al", "Al", "Sb", "Sb", "Al", "Al", "Sb", "Sb", "Al", "Al", "Sb", "Sb", "Al", "Al", "Sb", "Sb", "Sb", "Sb", "Al", "Al", "Al", "Al", "Sb", "Sb", "Sb", "Sb", "Ga", "Al", "Ga", "Al", "Co", "Co", "Ga", "Ga", "Ga", "Ga", "Ga", "Ga", "Co", "Co", "Ga", "Ga", "Ga", "Ga", "Ga", "Ga", "Co", "Co", "Ga", "Ga", "Ga", "Ga", "Ga", "Ga", "Co", "Co", "Ga", "Ga"], "cartesian_positions_angstrom": [[-7.443, 4.059, -17.924], [-3.141, 1.082, -17.896], [-0.496, 0.132, -17.638], [-4.782, 5.053, -17.394], [-1.612, 1.986, -16.47], [-5.92, 3.172, -16.37], [-7.866, 1.925, -16.01], [-1.103, 4.168, -15.981], [-3.548, 3.196, -15.728], [-6.976, 5.286, -15.521], [-5.284, 1.136, -15.377], [-0.339, 0.049, -15.312], [-2.682, 0.07, -15.198], [-4.682, 5.134, -14.945], [-1.077, 2.04, -14.09], [-6.042, 3.486, -13.866], [-8.659, 4.473, -13.464], [-4.499, 5.851, -12.622], [-6.413, 1.546, -11.98], [-2.398, 1.422, -11.893], [-0.032, 0.223, -11.694], [-4.372, 4.71, -10.02], [-2.234, 3.139, -9.841], [-6.462, 3.083, -9.796], [-8.693, 4.592, -9.712], [-4.362, 6.148, -7.72], [-2.204, 1.562, -7.661], [-6.535, 1.527, -7.63], [-0.012, 0.025, -7.606], [-2.185, 3.09, -5.463], [-6.555, 3.09, -5.463], [-4.37, 4.635, -5.463], [0.0, 4.635, -5.463], [0.0, 0.0, -3.278], [-4.37, 0.0, -3.278], [-2.185, 1.545, -3.278], [-6.555, 1.545, -3.278], [-6.555, 3.09, -1.092], [-2.185, 3.09, -1.092], [0.0, 4.635, -1.092], [-4.37, 4.635, -1.092], [-4.37, 0.0, 1.092], [0.0, 0.0, 1.092], [-6.555, 1.545, 1.092], [-2.185, 1.545, 1.092], [-2.185, 3.09, 3.278], [-6.555, 3.09, 3.278], [-4.37, 4.635, 3.278], [0.0, 4.635, 3.278], [0.0, 0.0, 5.463], [-4.37, 0.0, 5.463], [-2.185, 1.545, 5.463], [-6.555, 1.545, 5.463], [-6.55, 3.118, 7.613], [-2.196, 3.098, 7.626], [-0.009, 4.635, 7.662], [-4.364, 4.658, 7.694], [-6.565, 1.53, 9.755], [-2.192, 1.554, 9.805], [-8.752, 0.014, 9.838], [-4.379, 0.021, 9.907], [-6.614, 3.044, 11.919], [-2.105, 3.128, 11.948], [-8.7, 4.698, 12.046], [-4.392, 4.548, 12.075], [-1.875, 1.617, 14.085], [-6.562, 1.588, 14.135], [-4.777, 5.365, 14.587], [-0.029, 5.814, 14.554], [-8.532, 2.947, 15.417], [-4.055, 1.554, 15.601], [-0.282, 4.802, 16.712], [-4.689, 5.764, 16.814], [-2.353, 5.814, 16.85], [-6.714, 4.66, 16.916], [-4.081, 3.643, 17.252], [-8.444, 0.737, 17.258], [-1.516, 2.864, 17.615], [-5.904, 1.506, 17.684], [-3.477, 1.573, 18.069], [-7.847, 2.806, 18.072], [-0.162, 4.734, 19.096], [-4.529, 5.816, 19.168], [-6.333, 3.68, 19.587], [-1.976, 0.669, 19.554], [-8.198, 1.587, 20.04], [-3.84, 2.742, 20.096], [-4.92, 4.674, 21.176], [-0.56, 5.86, 21.112], [-6.901, 5.875, 21.423], [-2.539, 4.651, 21.436], [-8.648, 3.708, 21.729], [-4.265, 0.617, 21.899], [-5.998, 2.779, 22.248], [-1.63, 1.591, 22.219], [-7.98, 1.592, 22.474], [-3.622, 2.754, 22.573], [-4.751, 4.679, 23.658], [-0.34, 5.816, 23.515]]}, "structure_relaxed_in_r2scan": {"lattice_angstrom": [[0.0, 6.18, 0.0], [-8.74, 0.0, 0.0], [0.899, 2.715, 42.068]], "species": ["Ga", "Ga", "Ga", "Ga", "Co", "Co", "Ga", "Ga", "Ga", "Ga", "Ga", "Co", "Ga", "Co", "Al", "Al", "Sb", "Al", "Sb", "Sb", "Al", "Sb", "Al", "Al", "Sb", "Al", "Sb", "Sb", "Al", "Al", "Al", "Sb", "Sb", "Al", "Al", "Sb", "Sb", "Al", "Al", "Sb", "Sb", "Al", "Al", "Sb", "Sb", "Al", "Al", "Sb", "Sb", "Al", "Al", "Sb", "Sb", "Al", "Al", "Sb", "Sb", "Sb", "Sb", "Al", "Al", "Al", "Al", "Sb", "Sb", "Sb", "Sb", "Ga", "Al", "Ga", "Al", "Co", "Co", "Ga", "Ga", "Ga", "Ga", "Ga", "Ga", "Co", "Co", "Ga", "Ga", "Ga", "Ga", "Ga", "Ga", "Co", "Co", "Ga", "Ga", "Ga", "Ga", "Ga", "Ga", "Co", "Co", "Ga", "Ga"], "cartesian_positions_angstrom": [[-7.502, 4.066, -17.907], [-3.215, 1.142, -17.885], [-0.541, 0.171, -17.688], [-4.793, 5.06, -17.405], [-1.638, 2.005, -16.492], [-5.924, 3.186, -16.384], [-7.874, 1.947, -15.977], [-1.109, 4.173, -16.0], [-3.565, 3.189, -15.711], [-6.991, 5.294, -15.53], [-5.334, 1.123, -15.416], [-0.352, 0.061, -15.38], [-2.677, 0.066, -15.21], [-4.674, 5.14, -14.981], [-1.062, 2.018, -14.117], [-6.032, 3.506, -13.87], [-8.646, 4.493, -13.472], [-4.46, 5.816, -12.642], [-6.367, 1.534, -12.002], [-2.354, 1.402, -11.897], [0.014, 0.2, -11.651], [-4.362, 4.709, -10.016], [-2.228, 3.133, -9.83], [-6.442, 3.075, -9.793], [-8.683, 4.584, -9.682], [-4.356, 6.15, -7.717], [-2.198, 1.555, -7.655], [-6.528, 1.524, -7.627], [-0.001, 0.026, -7.591], [-2.185, 3.09, -5.463], [-6.555, 3.09, -5.463], [-4.37, 4.635, -5.463], [0.0, 4.635, -5.463], [0.0, 0.0, -3.278], [-4.37, 0.0, -3.278], [-2.185, 1.545, -3.278], [-6.555, 1.545, -3.278], [-6.555, 3.09, -1.092], [-2.185, 3.09, -1.092], [0.0, 4.635, -1.092], [-4.37, 4.635, -1.092], [-4.37, 0.0, 1.092], [0.0, 0.0, 1.092], [-6.555, 1.545, 1.092], [-2.185, 1.545, 1.092], [-2.185, 3.09, 3.278], [-6.555, 3.09, 3.278], [-4.37, 4.635, 3.278], [0.0, 4.635, 3.278], [0.0, 0.0, 5.463], [-4.37, 0.0, 5.463], [-2.185, 1.545, 5.463], [-6.555, 1.545, 5.463], [-6.547, 3.116, 7.614], [-2.196, 3.101, 7.626], [-0.008, 4.64, 7.662], [-4.365, 4.661, 7.688], [-6.559, 1.541, 9.758], [-2.199, 1.565, 9.808], [-8.749, 0.036, 9.831], [-4.378, 0.023, 9.899], [-6.59, 3.067, 11.91], [-2.091, 3.137, 11.95], [-8.69, 4.708, 12.027], [-4.38, 4.58, 12.087], [-1.825, 1.647, 14.117], [-6.525, 1.643, 14.156], [-4.885, 5.377, 14.584], [-0.149, 5.721, 14.57], [-8.518, 2.987, 15.415], [-4.056, 1.528, 15.603], [-0.303, 4.801, 16.723], [-4.706, 5.748, 16.808], [-2.375, 5.76, 16.859], [-6.73, 4.694, 16.947], [-4.058, 3.649, 17.282], [-8.423, 0.728, 17.229], [-1.509, 2.851, 17.612], [-5.903, 1.504, 17.648], [-3.477, 1.559, 18.042], [-7.861, 2.801, 18.04], [-0.142, 4.744, 19.084], [-4.533, 5.834, 19.172], [-6.318, 3.64, 19.572], [-1.955, 0.679, 19.534], [-8.198, 1.584, 20.03], [-3.843, 2.708, 20.107], [-4.919, 4.67, 21.159], [-0.563, 5.841, 21.103], [-6.895, 5.869, 21.42], [-2.54, 4.643, 21.457], [-8.644, 3.699, 21.737], [-4.255, 0.592, 21.942], [-5.996, 2.767, 22.248], [-1.625, 1.59, 22.224], [-7.974, 1.579, 22.477], [-3.622, 2.735, 22.605], [-4.783, 4.668, 23.667], [-0.336, 5.8, 23.519]]}}, {"contact_face": "(100)", "contact_strains_percent": [2.4, 0.0], "area_angstrom2": 81.0, "formula": "Al40Co20Ga55Sb39", "electron_barrier_eV": 1.04, "hole_barrier_eV": 0.53, "interface_energy_J_per_m2": 0.83, "k_mesh": [4, 2, 1], "largest_force_eV_per_angstrom": 0.063, "relaxation_settled": true, "thickest_mixed_layer_angstrom": 1.2, "contact_atoms": 75, "contact_atoms_over_3.6_angstrom_from_the_semiconductors": 48, "structure_from_the_learned_potential": {"lattice_angstrom": [[0.0, 6.18, 0.0], [-13.11, 0.0, 0.0], [0.181, -3.128, 42.742]], "species": ["Ga", "Ga", "Ga", "Ga", "Co", "Co", "Ga", "Ga", "Ga", "Ga", "Co", "Ga", "Ga", "Ga", "Al", "Co", "Co", "Ga", "Ga", "Co", "Ga", "Ga", "Al", "Al", "Al", "Sb", "Sb", "Sb", "Sb", "Al", "Sb", "Sb", "Al", "Al", "Al", "Sb", "Al", "Sb", "Al", "Sb", "Sb", "Al", "Sb", "Sb", "Al", "Al", "Al", "Al", "Al", "Sb", "Sb", "Sb", "Al", "Al", "Al", "Sb", "Sb", "Sb", "Al", "Al", "Al", "Sb", "Sb", "Sb", "Al", "Al", "Al", "Sb", "Sb", "Sb", "Al", "Al", "Al", "Sb", "Sb", "Sb", "Al", "Al", "Al", "Sb", "Sb", "Sb", "Sb", "Sb", "Al", "Al", "Sb", "Al", "Al", "Al", "Sb", "Sb", "Al", "Sb", "Sb", "Sb", "Sb", "Al", "Al", "Al", "Ga", "Ga", "Ga", "Ga", "Co", "Co", "Co", "Ga", "Ga", "Ga", "Ga", "Co", "Ga", "Ga", "Ga", "Ga", "Co", "Ga", "Ga", "Co", "Ga", "Ga", "Co", "Co", "Ga", "Ga", "Ga", "Ga", "Ga", "Ga", "Ga", "Ga", "Ga", "Ga", "Ga", "Ga", "Co", "Co", "Co", "Co", "Ga", "Ga", "Ga", "Ga", "Ga", "Ga", "Ga", "Ga", "Ga", "Ga", "Ga", "Ga", "Co", "Co"], "cartesian_positions_angstrom": [[-6.73, 1.495, -18.931], [-9.872, 1.538, -18.863], [-3.232, 1.497, -18.783], [-0.22, 1.476, -18.726], [-8.309, 3.447, -18.899], [-1.707, 3.443, -18.731], [-8.324, 5.561, -17.996], [-5.065, 5.601, -17.947], [-11.51, 5.551, -17.841], [-1.673, 5.545, -17.692], [-8.257, 1.492, -17.092], [-6.715, 3.345, -17.039], [-3.454, 3.337, -16.845], [-0.051, 3.37, -16.819], [-9.716, 3.35, -16.82], [-1.792, 1.546, -16.731], [-5.192, 4.71, -15.904], [-9.98, 0.53, -15.771], [-3.461, 0.194, -15.756], [-11.38, 4.619, -15.767], [-6.792, 0.252, -15.762], [-12.886, 0.578, -15.617], [-11.334, 2.565, -14.496], [-1.903, 2.568, -14.487], [-6.719, 3.491, -14.448], [-9.26, 4.586, -14.099], [-0.108, 4.595, -13.954], [-3.945, 4.394, -13.802], [-6.566, 1.6, -12.339], [-8.82, 0.087, -12.026], [-10.988, 1.599, -11.992], [-2.1, 1.517, -11.99], [-4.328, 0.082, -11.931], [-13.073, 6.143, -11.772], [-6.56, 3.052, -9.986], [-8.701, 4.663, -9.876], [-2.204, 3.116, -9.844], [-4.409, 4.647, -9.808], [-10.892, 3.116, -9.802], [0.01, 4.584, -9.665], [-6.56, 1.582, -7.713], [-8.704, 6.165, -7.652], [-2.215, 1.554, -7.664], [-10.884, 1.535, -7.644], [-4.401, 6.186, -7.626], [-0.006, 0.054, -7.587], [-10.925, 3.09, -5.463], [-6.555, 3.09, -5.463], [-2.185, 3.09, -5.463], [-13.11, 4.635, -5.463], [-8.74, 4.635, -5.463], [-4.37, 4.635, -5.463], [-8.74, 0.0, -3.278], [-4.37, 0.0, -3.278], [-13.11, 0.0, -3.278], [-10.925, 1.545, -3.278], [-6.555, 1.545, -3.278], [-2.185, 1.545, -3.278], [-6.555, 3.09, -1.092], [-2.185, 3.09, -1.092], [-10.925, 3.09, -1.092], [-8.74, 4.635, -1.092], [-4.37, 4.635, -1.092], [0.0, 4.635, -1.092], [-4.37, 0.0, 1.092], [-13.11, 0.0, 1.092], [-8.74, 0.0, 1.092], [-6.555, 1.545, 1.092], [-2.185, 1.545, 1.092], [-10.925, 1.545, 1.092], [-2.185, 3.09, 3.278], [-10.925, 3.09, 3.278], [-6.555, 3.09, 3.278], [-4.37, 4.635, 3.278], [0.0, 4.635, 3.278], [-8.74, 4.635, 3.278], [-13.11, 0.0, 5.463], [-8.74, 0.0, 5.463], [-4.37, 0.0, 5.463], [-2.185, 1.545, 5.463], [-10.925, 1.545, 5.463], [-6.555, 1.545, 5.463], [-0.003, 4.546, 7.53], [-8.697, 4.615, 7.622], [-2.231, 3.104, 7.628], [-10.901, 3.078, 7.661], [-4.414, 4.652, 7.671], [-6.544, 3.014, 7.75], [-0.043, 6.131, 9.616], [-8.766, 0.054, 9.738], [-2.136, 1.576, 9.808], [-10.996, 1.483, 9.814], [-4.302, 0.058, 9.83], [-6.541, 1.591, 10.129], [-9.164, 4.386, 11.627], [-13.02, 4.544, 11.78], [-3.859, 4.551, 11.894], [-6.393, 3.477, 12.26], [-11.196, 2.54, 12.311], [-1.807, 2.512, 12.326], [-0.234, 0.543, 13.431], [-6.302, 0.21, 13.59], [-9.655, 0.159, 13.569], [-3.152, 0.464, 13.586], [-1.735, 4.568, 13.598], [-7.908, 4.673, 13.734], [-11.317, 1.51, 14.555], [-13.037, 3.341, 14.634], [-3.352, 3.297, 14.693], [-9.65, 3.302, 14.673], [-6.4, 3.306, 14.863], [-4.843, 1.455, 14.93], [-11.431, 5.51, 15.522], [-1.575, 5.534, 15.665], [-8.053, 5.58, 15.772], [-4.797, 5.517, 15.826], [-11.397, 3.405, 16.558], [-12.894, 1.449, 16.552], [-9.873, 1.463, 16.612], [-4.812, 3.404, 16.737], [-3.248, 1.482, 16.715], [-6.389, 1.466, 16.761], [-1.496, 0.326, 17.788], [-8.155, 0.322, 17.856], [-13.061, 4.604, 17.767], [-6.559, 4.552, 17.867], [-3.066, 4.574, 17.835], [-9.718, 4.589, 17.773], [-11.405, 2.439, 18.712], [-4.808, 2.451, 18.812], [-1.493, 2.462, 18.719], [-8.167, 2.443, 18.77], [-3.054, 0.321, 19.706], [-9.735, 0.286, 19.699], [-13.092, 0.304, 19.7], [-6.544, 0.312, 19.707], [-1.515, 4.579, 19.714], [-8.141, 4.555, 19.705], [-11.414, 1.488, 20.858], [-4.791, 1.462, 20.872], [-3.198, 3.38, 20.871], [-9.88, 3.415, 20.867], [-12.949, 3.395, 20.872], [-6.39, 3.408, 20.869], [-11.442, 5.548, 21.847], [-4.772, 5.531, 21.809], [-1.523, 5.529, 21.863], [-8.129, 5.536, 21.772], [-3.207, 1.497, 22.797], [-9.868, 1.479, 22.738], [-12.983, 1.521, 22.804], [-6.391, 1.469, 22.699], [-11.426, 3.416, 22.781], [-4.769, 3.409, 22.716]]}, "structure_relaxed_in_r2scan": {"lattice_angstrom": [[0.0, 6.18, 0.0], [-13.11, 0.0, 0.0], [0.172, -3.124, 42.79]], "species": ["Ga", "Ga", "Ga", "Ga", "Co", "Co", "Ga", "Ga", "Ga", "Ga", "Co", "Ga", "Ga", "Ga", "Al", "Co", "Co", "Ga", "Ga", "Co", "Ga", "Ga", "Al", "Al", "Al", "Sb", "Sb", "Sb", "Sb", "Al", "Sb", "Sb", "Al", "Al", "Al", "Sb", "Al", "Sb", "Al", "Sb", "Sb", "Al", "Sb", "Sb", "Al", "Al", "Al", "Al", "Al", "Sb", "Sb", "Sb", "Al", "Al", "Al", "Sb", "Sb", "Sb", "Al", "Al", "Al", "Sb", "Sb", "Sb", "Al", "Al", "Al", "Sb", "Sb", "Sb", "Al", "Al", "Al", "Sb", "Sb", "Sb", "Al", "Al", "Al", "Sb", "Sb", "Sb", "Sb", "Sb", "Al", "Al", "Sb", "Al", "Al", "Al", "Sb", "Sb", "Al", "Sb", "Sb", "Sb", "Sb", "Al", "Al", "Al", "Ga", "Ga", "Ga", "Ga", "Co", "Co", "Co", "Ga", "Ga", "Ga", "Ga", "Co", "Ga", "Ga", "Ga", "Ga", "Co", "Ga", "Ga", "Co", "Ga", "Ga", "Co", "Co", "Ga", "Ga", "Ga", "Ga", "Ga", "Ga", "Ga", "Ga", "Ga", "Ga", "Ga", "Ga", "Co", "Co", "Co", "Co", "Ga", "Ga", "Ga", "Ga", "Ga", "Ga", "Ga", "Ga", "Ga", "Ga", "Ga", "Ga", "Co", "Co"], "cartesian_positions_angstrom": [[-6.72, 1.494, -18.948], [-9.849, 1.508, -18.9], [-3.239, 1.509, -18.799], [-0.253, 1.452, -18.756], [-8.299, 3.428, -18.886], [-1.694, 3.451, -18.746], [-8.3, 5.538, -18.012], [-5.004, 5.639, -17.931], [-11.513, 5.575, -17.826], [-1.715, 5.548, -17.694], [-8.264, 1.464, -17.113], [-6.696, 3.284, -16.99], [-3.485, 3.353, -16.887], [-0.056, 3.366, -16.824], [-9.734, 3.314, -16.833], [-1.792, 1.556, -16.729], [-5.205, 4.729, -15.907], [-9.966, 0.509, -15.767], [-3.446, 0.184, -15.707], [-11.367, 4.591, -15.779], [-6.775, 0.269, -15.789], [-12.895, 0.584, -15.594], [-11.335, 2.547, -14.508], [-1.958, 2.54, -14.492], [-6.671, 3.58, -14.41], [-9.252, 4.564, -14.092], [-0.134, 4.557, -13.984], [-3.943, 4.399, -13.77], [-6.571, 1.64, -12.339], [-8.83, 0.099, -12.044], [-11.004, 1.605, -11.992], [-2.1, 1.498, -11.977], [-4.348, 0.086, -11.928], [-13.072, 6.12, -11.797], [-6.56, 3.066, -9.976], [-8.709, 4.672, -9.882], [-2.198, 3.122, -9.847], [-4.408, 4.657, -9.798], [-10.897, 3.123, -9.8], [0.011, 4.593, -9.671], [-6.561, 1.578, -7.708], [-8.709, 6.168, -7.656], [-2.213, 1.558, -7.66], [-10.889, 1.54, -7.642], [-4.396, 6.189, -7.622], [-0.002, 0.052, -7.594], [-10.925, 3.09, -5.463], [-6.555, 3.09, -5.463], [-2.185, 3.09, -5.463], [-13.11, 4.635, -5.463], [-8.74, 4.635, -5.463], [-4.37, 4.635, -5.463], [-8.74, 0.0, -3.278], [-4.37, 0.0, -3.278], [-13.11, 0.0, -3.278], [-10.925, 1.545, -3.278], [-6.555, 1.545, -3.278], [-2.185, 1.545, -3.278], [-6.555, 3.09, -1.092], [-2.185, 3.09, -1.092], [-10.925, 3.09, -1.092], [-8.74, 4.635, -1.092], [-4.37, 4.635, -1.092], [0.0, 4.635, -1.092], [-4.37, 0.0, 1.092], [-13.11, 0.0, 1.092], [-8.74, 0.0, 1.092], [-6.555, 1.545, 1.092], [-2.185, 1.545, 1.092], [-10.925, 1.545, 1.092], [-2.185, 3.09, 3.278], [-10.925, 3.09, 3.278], [-6.555, 3.09, 3.278], [-4.37, 4.635, 3.278], [0.0, 4.635, 3.278], [-8.74, 4.635, 3.278], [-13.11, 0.0, 5.463], [-8.74, 0.0, 5.463], [-4.37, 0.0, 5.463], [-2.185, 1.545, 5.463], [-10.925, 1.545, 5.463], [-6.555, 1.545, 5.463], [-0.008, 4.558, 7.531], [-8.7, 4.625, 7.613], [-2.222, 3.112, 7.625], [-10.908, 3.089, 7.664], [-4.408, 4.659, 7.673], [-6.545, 3.031, 7.742], [-0.037, 6.108, 9.638], [-8.749, 0.057, 9.74], [-2.118, 1.577, 9.801], [-10.998, 1.47, 9.796], [-4.288, 0.068, 9.846], [-6.537, 1.626, 10.128], [-9.168, 4.382, 11.59], [-12.989, 4.515, 11.804], [-3.859, 4.529, 11.878], [-6.433, 3.562, 12.215], [-11.144, 2.514, 12.31], [-1.81, 2.506, 12.323], [-0.23, 0.553, 13.411], [-6.326, 0.236, 13.604], [-9.667, 0.148, 13.518], [-3.155, 0.446, 13.572], [-1.741, 4.543, 13.601], [-7.897, 4.695, 13.724], [-11.319, 1.521, 14.543], [-13.03, 3.338, 14.629], [-3.336, 3.261, 14.687], [-9.615, 3.316, 14.706], [-6.42, 3.243, 14.803], [-4.834, 1.428, 14.93], [-11.383, 5.518, 15.517], [-1.576, 5.568, 15.633], [-8.109, 5.617, 15.74], [-4.822, 5.5, 15.83], [-11.412, 3.417, 16.56], [-12.851, 1.422, 16.573], [-9.868, 1.478, 16.614], [-4.818, 3.391, 16.71], [-3.277, 1.456, 16.742], [-6.389, 1.464, 16.763], [-1.497, 0.335, 17.788], [-8.154, 0.323, 17.854], [-13.054, 4.62, 17.764], [-6.58, 4.543, 17.839], [-3.06, 4.561, 17.821], [-9.725, 4.592, 17.768], [-11.389, 2.44, 18.717], [-4.83, 2.459, 18.813], [-1.491, 2.469, 18.717], [-8.178, 2.441, 18.773], [-3.074, 0.318, 19.703], [-9.738, 0.275, 19.714], [-13.086, 0.299, 19.713], [-6.538, 0.312, 19.713], [-1.524, 4.578, 19.734], [-8.14, 4.55, 19.722], [-11.41, 1.486, 20.869], [-4.796, 1.459, 20.883], [-3.197, 3.366, 20.888], [-9.863, 3.41, 20.899], [-12.96, 3.386, 20.889], [-6.398, 3.404, 20.891], [-11.447, 5.555, 21.877], [-4.761, 5.531, 21.831], [-1.544, 5.526, 21.888], [-8.11, 5.543, 21.798], [-3.208, 1.502, 22.835], [-9.876, 1.468, 22.778], [-12.996, 1.534, 22.835], [-6.364, 1.456, 22.763], [-11.433, 3.424, 22.817], [-4.78, 3.413, 22.748]]}}, {"contact_face": "(110)", "contact_strains_percent": [0.0, -3.5], "area_angstrom2": 54.0, "formula": "Al24Co14Ga40Sb24", "electron_barrier_eV": 0.91, "hole_barrier_eV": 0.66, "interface_energy_J_per_m2": 0.88, "k_mesh": [4, 4, 1], "largest_force_eV_per_angstrom": 0.088, "relaxation_settled": true, "thickest_mixed_layer_angstrom": 0.0, "contact_atoms": 54, "contact_atoms_over_3.6_angstrom_from_the_semiconductors": 40, "structure_from_the_learned_potential": {"lattice_angstrom": [[0.0, 6.18, 0.0], [-8.74, 0.0, 0.0], [2.176, 3.093, 41.498]], "species": ["Ga", "Ga", "Co", "Ga", "Ga", "Ga", "Ga", "Co", "Ga", "Ga", "Co", "Co", "Ga", "Ga", "Ga", "Ga", "Sb", "Al", "Al", "Sb", "Al", "Sb", "Sb", "Al", "Sb", "Al", "Al", "Sb", "Al", "Al", "Sb", "Sb", "Al", "Al", "Sb", "Sb", "Al", "Al", "Sb", "Sb", "Al", "Al", "Sb", "Sb", "Al", "Al", "Sb", "Sb", "Al", "Al", "Sb", "Sb", "Sb", "Al", "Al", "Sb", "Al", "Sb", "Sb", "Al", "Sb", "Al", "Al", "Sb", "Ga", "Ga", "Ga", "Ga", "Co", "Co", "Ga", "Ga", "Co", "Ga", "Ga", "Ga", "Ga", "Co", "Ga", "Ga", "Ga", "Co", "Ga", "Ga", "Co", "Ga", "Ga", "Ga", "Co", "Ga", "Ga", "Ga", "Ga", "Co", "Ga", "Ga", "Ga", "Co", "Ga", "Ga", "Co", "Ga"], "cartesian_positions_angstrom": [[-6.552, 5.148, -17.228], [-6.551, 1.97, -17.205], [-2.182, 3.566, -17.136], [-8.735, 3.592, -16.334], [-4.371, 3.594, -16.334], [0.034, 0.446, -16.331], [-4.397, 0.443, -16.334], [-6.554, 3.562, -15.49], [-2.181, 1.967, -15.438], [-2.18, 5.052, -15.285], [-3.516, 0.499, -14.196], [-0.844, 0.498, -14.194], [-5.22, 5.023, -14.147], [-7.883, 5.025, -14.143], [-7.878, 2.077, -14.098], [-5.225, 2.082, -14.099], [-2.18, 1.428, -12.186], [-8.612, 0.02, -11.984], [-4.489, 0.014, -11.985], [-6.548, 1.633, -11.634], [-2.182, 3.055, -9.977], [-0.037, 4.633, -9.846], [-4.325, 4.629, -9.841], [-6.554, 3.224, -9.586], [-2.18, 1.587, -7.711], [-0.042, 6.18, -7.647], [-4.322, 6.182, -7.647], [-6.551, 1.49, -7.588], [-2.185, 3.09, -5.463], [-6.555, 3.09, -5.463], [-4.37, 4.635, -5.463], [0.0, 4.635, -5.463], [0.0, 0.0, -3.278], [-4.37, 0.0, -3.278], [-2.185, 1.545, -3.278], [-6.555, 1.545, -3.278], [-6.555, 3.09, -1.092], [-2.185, 3.09, -1.092], [0.0, 4.635, -1.092], [-4.37, 4.635, -1.092], [-4.37, 0.0, 1.092], [0.0, 0.0, 1.092], [-6.555, 1.545, 1.092], [-2.185, 1.545, 1.092], [-2.185, 3.09, 3.278], [-6.555, 3.09, 3.278], [-4.37, 4.635, 3.278], [0.0, 4.635, 3.278], [0.0, 0.0, 5.463], [-4.37, 0.0, 5.463], [-2.185, 1.545, 5.463], [-6.555, 1.545, 5.463], [-0.002, 4.583, 7.592], [-6.516, 3.091, 7.644], [-2.232, 3.088, 7.646], [-4.372, 4.674, 7.709], [-0.008, 0.136, 9.591], [-6.515, 1.538, 9.836], [-2.237, 1.54, 9.846], [-4.378, 6.14, 9.975], [-8.742, 4.709, 11.632], [-6.68, 3.099, 11.983], [-2.073, 3.111, 11.987], [-4.38, 4.528, 12.194], [-1.339, 5.174, 14.095], [-7.422, 5.17, 14.099], [-1.339, 1.935, 14.147], [-7.422, 1.937, 14.149], [-3.039, 3.589, 14.195], [-5.715, 3.588, 14.197], [-4.375, 1.96, 15.277], [-4.379, 5.052, 15.446], [-0.01, 0.469, 15.487], [-2.163, 3.535, 16.337], [-6.594, 3.533, 16.337], [-6.567, 0.502, 16.335], [-2.191, 0.503, 16.34], [-4.379, 0.478, 17.135], [-0.007, 5.06, 17.205], [-0.008, 2.057, 17.228], [-3.054, 5.163, 18.527], [-7.391, 3.572, 18.557], [-5.707, 5.166, 18.526], [-3.063, 1.982, 18.532], [-1.362, 3.572, 18.558], [-5.695, 1.982, 18.531], [-0.006, 2.069, 19.888], [-0.006, 5.076, 19.881], [-4.377, 0.48, 19.898], [-2.192, 0.479, 20.749], [-6.563, 0.481, 20.75], [-6.563, 3.569, 20.75], [-2.193, 3.57, 20.751], [-0.008, 0.482, 21.598], [-4.377, 2.069, 21.611], [-4.377, 5.078, 21.62], [-7.422, 5.165, 22.972], [-3.019, 3.572, 22.94], [-1.334, 5.166, 22.972], [-7.431, 1.982, 22.97], [-5.731, 3.573, 22.942], [-1.324, 1.982, 22.969]]}, "structure_relaxed_in_r2scan": {"lattice_angstrom": [[0.0, 6.18, 0.0], [-8.74, 0.0, 0.0], [2.169, 3.089, 41.507]], "species": ["Ga", "Ga", "Co", "Ga", "Ga", "Ga", "Ga", "Co", "Ga", "Ga", "Co", "Co", "Ga", "Ga", "Ga", "Ga", "Sb", "Al", "Al", "Sb", "Al", "Sb", "Sb", "Al", "Sb", "Al", "Al", "Sb", "Al", "Al", "Sb", "Sb", "Al", "Al", "Sb", "Sb", "Al", "Al", "Sb", "Sb", "Al", "Al", "Sb", "Sb", "Al", "Al", "Sb", "Sb", "Al", "Al", "Sb", "Sb", "Sb", "Al", "Al", "Sb", "Al", "Sb", "Sb", "Al", "Sb", "Al", "Al", "Sb", "Ga", "Ga", "Ga", "Ga", "Co", "Co", "Ga", "Ga", "Co", "Ga", "Ga", "Ga", "Ga", "Co", "Ga", "Ga", "Ga", "Co", "Ga", "Ga", "Co", "Ga", "Ga", "Ga", "Co", "Ga", "Ga", "Ga", "Ga", "Co", "Ga", "Ga", "Ga", "Co", "Ga", "Ga", "Co", "Ga"], "cartesian_positions_angstrom": [[-6.546, 5.11, -17.262], [-6.546, 2.01, -17.237], [-2.177, 3.568, -17.111], [-8.722, 3.631, -16.351], [-4.371, 3.631, -16.35], [0.064, 0.437, -16.333], [-4.416, 0.436, -16.333], [-6.547, 3.552, -15.472], [-2.176, 1.949, -15.443], [-2.176, 5.034, -15.226], [-3.54, 0.507, -14.186], [-0.813, 0.507, -14.185], [-5.228, 5.025, -14.152], [-7.866, 5.024, -14.151], [-7.892, 2.102, -14.15], [-5.201, 2.102, -14.152], [-2.177, 1.427, -12.206], [-8.608, -0.022, -11.981], [-4.486, -0.024, -11.981], [-6.546, 1.599, -11.631], [-2.179, 3.043, -9.984], [-0.043, 4.626, -9.818], [-4.316, 4.625, -9.817], [-6.55, 3.228, -9.615], [-2.182, 1.588, -7.702], [-0.042, 6.185, -7.645], [-4.322, 6.186, -7.645], [-6.552, 1.501, -7.596], [-2.185, 3.09, -5.463], [-6.555, 3.09, -5.463], [-4.37, 4.635, -5.463], [0.0, 4.635, -5.463], [0.0, 0.0, -3.278], [-4.37, 0.0, -3.278], [-2.185, 1.545, -3.278], [-6.555, 1.545, -3.278], [-6.555, 3.09, -1.092], [-2.185, 3.09, -1.092], [0.0, 4.635, -1.092], [-4.37, 4.635, -1.092], [-4.37, 0.0, 1.092], [0.0, 0.0, 1.092], [-6.555, 1.545, 1.092], [-2.185, 1.545, 1.092], [-2.185, 3.09, 3.278], [-6.555, 3.09, 3.278], [-4.37, 4.635, 3.278], [0.0, 4.635, 3.278], [0.0, 0.0, 5.463], [-4.37, 0.0, 5.463], [-2.185, 1.545, 5.463], [-6.555, 1.545, 5.463], [-0.003, 4.592, 7.596], [-6.514, 3.095, 7.644], [-2.232, 3.094, 7.645], [-4.372, 4.676, 7.7], [-0.005, 0.138, 9.617], [-6.51, 1.533, 9.816], [-2.238, 1.535, 9.819], [-4.374, 6.131, 9.981], [-8.743, 4.684, 11.629], [-6.68, 3.065, 11.979], [-2.071, 3.072, 11.98], [-4.378, 4.525, 12.209], [-1.353, 5.192, 14.149], [-7.405, 5.191, 14.149], [-1.328, 1.934, 14.15], [-7.431, 1.936, 14.15], [-3.014, 3.597, 14.185], [-5.742, 3.596, 14.186], [-4.377, 1.947, 15.228], [-4.378, 5.037, 15.444], [-0.008, 0.461, 15.47], [-2.137, 3.526, 16.332], [-6.618, 3.525, 16.333], [-6.572, 0.54, 16.345], [-2.184, 0.54, 16.349], [-4.378, 0.478, 17.109], [-0.007, 5.1, 17.236], [-0.007, 2.019, 17.261], [-3.054, 5.154, 18.509], [-7.397, 3.568, 18.556], [-5.703, 5.156, 18.51], [-3.076, 2.003, 18.532], [-1.358, 3.568, 18.556], [-5.68, 2.002, 18.531], [-0.008, 2.051, 19.891], [-0.008, 5.09, 19.88], [-4.378, 0.472, 19.884], [-2.193, 0.481, 20.752], [-6.563, 0.482, 20.753], [-6.563, 3.572, 20.753], [-2.193, 3.573, 20.752], [-0.008, 0.472, 21.621], [-4.377, 2.05, 21.614], [-4.378, 5.09, 21.626], [-7.423, 5.155, 22.995], [-3.027, 3.568, 22.95], [-1.333, 5.155, 22.995], [-7.446, 2.002, 22.975], [-5.728, 3.567, 22.95], [-1.31, 2.002, 22.974]]}}, {"contact_face": "(001)", "contact_strains_percent": [6.1, 0.0], "area_angstrom2": 81.0, "formula": "Al39Co20Ga52Sb41", "electron_barrier_eV": 0.84, "hole_barrier_eV": 0.73, "interface_energy_J_per_m2": 0.81, "k_mesh": [4, 2, 1], "largest_force_eV_per_angstrom": 0.064, "relaxation_settled": true, "thickest_mixed_layer_angstrom": 0.6, "contact_atoms": 72, "contact_atoms_over_3.6_angstrom_from_the_semiconductors": 43, "structure_from_the_learned_potential": {"lattice_angstrom": [[0.0, 6.18, 0.0], [-13.11, 0.0, 0.0], [2.705, -0.133, 42.327]], "species": ["Ga", "Ga", "Co", "Co", "Co", "Co", "Ga", "Ga", "Ga", "Ga", "Ga", "Ga", "Ga", "Ga", "Ga", "Ga", "Co", "Ga", "Co", "Ga", "Co", "Co", "Ga", "Ga", "Sb", "Al", "Sb", "Al", "Al", "Sb", "Sb", "Sb", "Al", "Sb", "Sb", "Al", "Al", "Al", "Sb", "Al", "Sb", "Al", "Sb", "Al", "Al", "Al", "Sb", "Sb", "Sb", "Al", "Al", "Al", "Sb", "Sb", "Sb", "Al", "Al", "Al", "Sb", "Sb", "Sb", "Al", "Al", "Al", "Sb", "Sb", "Sb", "Al", "Al", "Al", "Sb", "Sb", "Sb", "Al", "Al", "Al", "Sb", "Sb", "Sb", "Al", "Sb", "Sb", "Al", "Al", "Sb", "Al", "Sb", "Al", "Sb", "Sb", "Al", "Al", "Sb", "Sb", "Al", "Al", "Sb", "Sb", "Sb", "Al", "Sb", "Sb", "Ga", "Al", "Al", "Ga", "Co", "Ga", "Co", "Ga", "Co", "Co", "Ga", "Ga", "Ga", "Ga", "Ga", "Ga", "Ga", "Ga", "Ga", "Co", "Ga", "Ga", "Co", "Ga", "Co", "Co", "Ga", "Ga", "Ga", "Ga", "Ga", "Ga", "Ga", "Ga", "Ga", "Ga", "Ga", "Ga", "Co", "Co", "Co", "Co", "Ga", "Ga", "Ga", "Ga", "Ga", "Ga", "Ga", "Ga"], "cartesian_positions_angstrom": [[-10.316, 3.832, -17.152], [-3.939, 3.837, -17.04], [-11.36, 1.717, -17.026], [-2.918, 5.984, -17.003], [-9.294, 5.953, -17.021], [-4.903, 1.68, -16.96], [-7.098, 0.668, -16.901], [-0.436, 0.446, -16.56], [-12.621, 3.143, -15.662], [-2.855, 1.774, -15.51], [-9.372, 1.789, -15.546], [-11.151, 5.926, -15.53], [-4.879, 5.94, -15.421], [-1.881, 4.694, -15.409], [-6.104, 2.893, -15.355], [-8.33, 4.62, -15.29], [-12.936, 5.052, -14.325], [-0.583, 0.98, -13.876], [-8.053, 2.751, -13.862], [-7.211, 0.578, -13.814], [-1.69, 3.043, -13.771], [-6.085, 4.688, -13.757], [-3.867, 3.863, -13.497], [-12.479, 3.154, -12.992], [-10.958, 5.659, -12.772], [-8.331, 4.702, -12.514], [-10.099, 2.185, -12.368], [-1.26, 5.048, -12.343], [-4.933, 6.124, -12.179], [-6.18, 2.559, -12.135], [-2.568, 1.35, -11.952], [-0.062, 4.466, -9.94], [-10.804, 3.11, -9.858], [-8.702, 4.757, -9.801], [-4.339, 4.793, -9.8], [-2.285, 2.984, -9.764], [-6.522, 3.311, -9.571], [-0.015, 6.092, -7.732], [-10.966, 1.532, -7.692], [-8.75, 0.077, -7.611], [-6.525, 1.531, -7.621], [-4.336, 0.025, -7.585], [-2.165, 1.503, -7.585], [-10.925, 3.09, -5.463], [-6.555, 3.09, -5.463], [-2.185, 3.09, -5.463], [-13.11, 4.635, -5.463], [-8.74, 4.635, -5.463], [-4.37, 4.635, -5.463], [-8.74, 0.0, -3.278], [-4.37, 0.0, -3.278], [-13.11, 0.0, -3.278], [-10.925, 1.545, -3.278], [-6.555, 1.545, -3.278], [-2.185, 1.545, -3.278], [-6.555, 3.09, -1.092], [-2.185, 3.09, -1.092], [-10.925, 3.09, -1.092], [-8.74, 4.635, -1.092], [-4.37, 4.635, -1.092], [0.0, 4.635, -1.092], [-4.37, 0.0, 1.092], [-13.11, 0.0, 1.092], [-8.74, 0.0, 1.092], [-6.555, 1.545, 1.092], [-2.185, 1.545, 1.092], [-10.925, 1.545, 1.092], [-2.185, 3.09, 3.278], [-10.925, 3.09, 3.278], [-6.555, 3.09, 3.278], [-4.37, 4.635, 3.278], [0.0, 4.635, 3.278], [-8.74, 4.635, 3.278], [-13.11, 0.0, 5.463], [-8.74, 0.0, 5.463], [-4.37, 0.0, 5.463], [-2.185, 1.545, 5.463], [-10.925, 1.545, 5.463], [-6.555, 1.545, 5.463], [-6.545, 3.148, 7.581], [-8.77, 4.602, 7.605], [-4.337, 4.636, 7.642], [-10.968, 3.068, 7.658], [-2.169, 3.054, 7.691], [-0.014, 4.651, 7.702], [-8.668, 0.022, 9.71], [-6.574, 1.616, 9.742], [-4.442, 0.05, 9.777], [-10.899, 1.467, 9.826], [-2.203, 1.504, 9.922], [-13.119, 6.154, 9.94], [-10.825, 3.207, 11.816], [-4.489, 4.673, 11.909], [-8.656, 4.775, 11.918], [-6.576, 2.99, 12.021], [-2.347, 3.123, 12.052], [-0.018, 4.497, 12.082], [-0.046, 1.106, 14.246], [-6.481, 1.284, 14.274], [-8.852, 6.046, 14.34], [-10.03, 2.567, 14.352], [-3.408, 2.413, 14.528], [-4.936, 5.176, 14.536], [-12.041, 4.728, 14.612], [-2.37, 0.043, 15.11], [-7.663, 3.866, 15.78], [-5.525, 3.013, 15.899], [-1.094, 3.638, 15.93], [-9.921, 4.627, 15.964], [-10.998, 0.562, 16.04], [-12.013, 2.753, 16.049], [-3.28, 4.418, 16.124], [-5.336, 4.822, 17.386], [-6.551, 1.617, 17.528], [-11.964, 4.597, 17.561], [-3.582, 2.61, 17.567], [-9.968, 2.815, 17.554], [-8.674, 5.872, 17.579], [-0.178, 1.511, 17.617], [-2.206, 5.744, 17.747], [-7.633, 3.711, 19.004], [-6.645, 5.874, 19.036], [-10.952, 0.599, 19.091], [-1.152, 3.672, 19.104], [-8.699, 1.577, 19.089], [-4.405, 0.581, 19.115], [-2.164, 1.526, 19.141], [-0.088, 5.82, 19.145], [-6.692, 1.572, 20.567], [-0.107, 1.549, 20.618], [-2.089, 5.835, 20.656], [-8.664, 5.852, 20.58], [-3.392, 2.772, 20.721], [-9.942, 2.783, 20.716], [-5.43, 4.623, 20.678], [-11.965, 4.608, 20.738], [-1.138, 3.655, 22.279], [-7.686, 3.708, 22.225], [-4.413, 0.598, 22.135], [-10.965, 0.616, 22.207], [-5.432, 2.743, 22.182], [-11.985, 2.745, 22.261], [-3.378, 4.641, 22.219], [-9.923, 4.672, 22.206], [-5.364, 4.647, 23.676], [-11.966, 4.691, 23.731], [-3.438, 2.706, 23.703], [-9.998, 2.748, 23.734], [-2.165, 5.885, 23.809], [-8.708, 5.924, 23.797], [-6.618, 1.499, 23.791], [-0.034, 1.534, 23.907]]}, "structure_relaxed_in_r2scan": {"lattice_angstrom": [[0.0, 6.18, 0.0], [-13.11, 0.0, 0.0], [2.741, -0.086, 42.39]], "species": ["Ga", "Ga", "Co", "Co", "Co", "Co", "Ga", "Ga", "Ga", "Ga", "Ga", "Ga", "Ga", "Ga", "Ga", "Ga", "Co", "Ga", "Co", "Ga", "Co", "Co", "Ga", "Ga", "Sb", "Al", "Sb", "Al", "Al", "Sb", "Sb", "Sb", "Al", "Sb", "Sb", "Al", "Al", "Al", "Sb", "Al", "Sb", "Al", "Sb", "Al", "Al", "Al", "Sb", "Sb", "Sb", "Al", "Al", "Al", "Sb", "Sb", "Sb", "Al", "Al", "Al", "Sb", "Sb", "Sb", "Al", "Al", "Al", "Sb", "Sb", "Sb", "Al", "Al", "Al", "Sb", "Sb", "Sb", "Al", "Al", "Al", "Sb", "Sb", "Sb", "Al", "Sb", "Sb", "Al", "Al", "Sb", "Al", "Sb", "Al", "Sb", "Sb", "Al", "Al", "Sb", "Sb", "Al", "Al", "Sb", "Sb", "Sb", "Al", "Sb", "Sb", "Ga", "Al", "Al", "Ga", "Co", "Ga", "Co", "Ga", "Co", "Co", "Ga", "Ga", "Ga", "Ga", "Ga", "Ga", "Ga", "Ga", "Ga", "Co", "Ga", "Ga", "Co", "Ga", "Co", "Co", "Ga", "Ga", "Ga", "Ga", "Ga", "Ga", "Ga", "Ga", "Ga", "Ga", "Ga", "Ga", "Co", "Co", "Co", "Co", "Ga", "Ga", "Ga", "Ga", "Ga", "Ga", "Ga", "Ga"], "cartesian_positions_angstrom": [[-10.254, 3.764, -17.188], [-4.008, 3.851, -17.125], [-11.377, 1.668, -17.092], [-2.919, 5.976, -17.049], [-9.315, 5.905, -17.072], [-4.934, 1.679, -16.983], [-7.115, 0.623, -16.881], [-0.484, 0.488, -16.674], [-12.722, 3.288, -15.986], [-2.896, 1.787, -15.566], [-9.377, 1.734, -15.589], [-11.183, 5.925, -15.587], [-4.88, 5.902, -15.473], [-1.883, 4.592, -15.51], [-6.106, 2.891, -15.371], [-8.332, 4.56, -15.362], [-12.949, 5.036, -14.382], [-0.703, 0.926, -14.012], [-8.082, 2.719, -13.891], [-7.248, 0.556, -13.846], [-1.74, 3.0, -13.754], [-6.076, 4.694, -13.752], [-3.887, 3.83, -13.52], [-12.466, 3.057, -13.339], [-10.963, 5.59, -12.792], [-8.306, 4.666, -12.558], [-10.188, 2.216, -12.4], [-1.17, 4.998, -12.376], [-4.939, 6.156, -12.212], [-6.209, 2.542, -12.16], [-2.538, 1.298, -11.922], [-0.092, 4.467, -9.904], [-10.824, 3.134, -9.874], [-8.715, 4.783, -9.823], [-4.35, 4.773, -9.816], [-2.295, 2.954, -9.757], [-6.544, 3.302, -9.601], [-0.017, 6.105, -7.726], [-10.963, 1.548, -7.698], [-8.749, 0.081, -7.616], [-6.529, 1.541, -7.625], [-4.346, 0.013, -7.595], [-2.18, 1.496, -7.567], [-10.925, 3.09, -5.463], [-6.555, 3.09, -5.463], [-2.185, 3.09, -5.463], [-13.11, 4.635, -5.463], [-8.74, 4.635, -5.463], [-4.37, 4.635, -5.463], [-8.74, 0.0, -3.278], [-4.37, 0.0, -3.278], [-13.11, 0.0, -3.278], [-10.925, 1.545, -3.278], [-6.555, 1.545, -3.278], [-2.185, 1.545, -3.278], [-6.555, 3.09, -1.092], [-2.185, 3.09, -1.092], [-10.925, 3.09, -1.092], [-8.74, 4.635, -1.092], [-4.37, 4.635, -1.092], [0.0, 4.635, -1.092], [-4.37, 0.0, 1.092], [-13.11, 0.0, 1.092], [-8.74, 0.0, 1.092], [-6.555, 1.545, 1.092], [-2.185, 1.545, 1.092], [-10.925, 1.545, 1.092], [-2.185, 3.09, 3.278], [-10.925, 3.09, 3.278], [-6.555, 3.09, 3.278], [-4.37, 4.635, 3.278], [0.0, 4.635, 3.278], [-8.74, 4.635, 3.278], [-13.11, 0.0, 5.463], [-8.74, 0.0, 5.463], [-4.37, 0.0, 5.463], [-2.185, 1.545, 5.463], [-10.925, 1.545, 5.463], [-6.555, 1.545, 5.463], [-6.546, 3.15, 7.584], [-8.772, 4.596, 7.588], [-4.347, 4.643, 7.635], [-10.969, 3.067, 7.662], [-2.174, 3.061, 7.7], [-0.014, 4.653, 7.7], [-8.68, 0.019, 9.687], [-6.592, 1.613, 9.725], [-4.451, 0.056, 9.776], [-10.902, 1.476, 9.831], [-2.206, 1.499, 9.92], [-13.119, 6.143, 9.961], [-10.813, 3.224, 11.823], [-4.526, 4.631, 11.868], [-8.644, 4.805, 11.922], [-6.598, 2.96, 12.021], [-2.375, 3.116, 12.048], [-0.032, 4.466, 12.072], [0.041, 1.094, 14.254], [-6.454, 1.273, 14.266], [-8.89, 6.12, 14.349], [-10.044, 2.581, 14.346], [-3.368, 2.406, 14.55], [-4.849, 5.202, 14.494], [-12.002, 4.755, 14.617], [-2.297, 0.048, 15.115], [-7.602, 3.942, 15.675], [-5.494, 3.018, 15.898], [-1.057, 3.657, 15.838], [-9.885, 4.64, 15.934], [-10.973, 0.571, 16.152], [-11.99, 2.76, 16.052], [-3.252, 4.421, 16.101], [-5.306, 4.857, 17.338], [-6.514, 1.592, 17.506], [-11.92, 4.51, 17.683], [-3.586, 2.608, 17.526], [-9.928, 2.866, 17.584], [-8.655, 5.824, 17.612], [-0.23, 1.489, 17.569], [-2.216, 5.805, 17.717], [-7.546, 3.674, 18.965], [-6.602, 5.846, 19.015], [-10.957, 0.636, 19.08], [-1.235, 3.714, 18.988], [-8.66, 1.565, 19.06], [-4.383, 0.574, 19.124], [-2.188, 1.574, 19.14], [-0.09, 5.835, 19.143], [-6.678, 1.535, 20.582], [-0.137, 1.552, 20.619], [-2.096, 5.849, 20.629], [-8.632, 5.872, 20.596], [-3.384, 2.792, 20.739], [-9.972, 2.826, 20.611], [-5.431, 4.632, 20.708], [-11.943, 4.583, 20.684], [-1.104, 3.706, 22.298], [-7.696, 3.689, 22.237], [-4.392, 0.611, 22.171], [-10.96, 0.609, 22.225], [-5.44, 2.745, 22.191], [-11.994, 2.73, 22.244], [-3.355, 4.661, 22.23], [-9.914, 4.671, 22.185], [-5.332, 4.64, 23.712], [-11.879, 4.61, 23.853], [-3.46, 2.734, 23.753], [-10.008, 2.755, 23.74], [-2.175, 5.94, 23.838], [-8.679, 5.924, 23.775], [-6.619, 1.47, 23.777], [-0.065, 1.55, 23.895]]}}], "notes_on_the_results": {"notes": ["the search could add or remove atoms at the chemical potentials given, as if from a reservoir, and the interface energy includes what that gained; had the two crystals been their only source, with pure elements left over, the same cells would give 0.89 J/m², or less if those elements reacted in turn"]}, "run_times": ["structure search with the learned potential PET-MAD, 5 runs (99 to 174 atoms): 635 to 1,932 s each on 16 vCPUs (AMD EPYC, Intel Xeon).", "r²SCAN relaxation in our DFT code, 4 runs (99 to 154 atoms): 108 to 455 s each on 16 vCPUs (AMD EPYC, Intel Xeon).", "r²SCAN single point in our DFT code (99 atoms): 1,106 s on 16 vCPUs (Intel Xeon).", "r²SCAN single point in our DFT code, 3 runs (102 to 154 atoms): 128 to 195 s each on 16 vCPUs (AMD EPYC, Intel Xeon)."]}